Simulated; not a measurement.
{"formula": "SmCuPb", "space_group": "P6_3mc", "property": "orbital make-up of the electronic states", "method": {"name": "r²SCAN, with Löwdin's projections of the states", "program": "our DFT code", "known_error": "In our tests on 61 crystals, our DFT code and VASP agreed within 0.05 eV on a centre and 1 point on a share nine times in ten, but another choice of orbitals often changes a share by 10 to 60% of itself, and typically moves a centre by 0.1 eV, or by 0.3 for an early metal's d and 0.7 for a metal's p."}, "notes": ["Our DFT code projects the states on free atoms' orbitals, made orthogonal by Löwdin's method, and our own script averages over energy, so counts and shares are approximate.", "A shell's centre is the mean energy of the middle 80% of its filled states, over all its element's atoms, and its marks are the means around their 10% and 90% points. Its count includes its share of the bonds, so a formally empty shell has one too.", "Energies are from the Fermi level, and states are counted down to −12 eV, or −17 for Sm 5d, Pb 6s and Pb 6p. A shell may have gaps between its marks, so its centre is a mean and needn't be a level. Weight in a distant band can pull a mark far out, and the centre too.", "Densities of states are of both spins, and are converged to about 5%, except beside narrow peaks and in dips. Those at the Fermi level are averaged over about 0.1 eV, so beside a steep edge they take in its tail.", "The rest of the states lies in shells that aren't named, such as most elements' outer s, or in no orbital, as between the atoms. Most metals' empty p shells aren't projected on, so their neighbours' counts and shares take in part of that weight.", "The d shell of Sm is wide enough to take in part of the neighbours' states, so its weight in the filled states and at the Fermi level can be too high.", "These states are calculated without spin–orbit coupling, which would split Pb 6p.", "The remaining notes are on the crystal's structure and ground state.", "A real form can lie above another if it is made at high pressure or temperature. DFT can also misrank two forms, as r²SCAN puts rutile above anatase, and hcp Co above bcc.", "Sm is calculated as trivalent, with its 4f electrons held in the core, so their moment and levels are left out. Its PAW file is pslibrary's, regenerated with an added f projector that was set by agreement with VASP.", "The ground state's values with spin–orbit coupling are our DFT code's without it, plus the changes that VASP finds in r²SCAN, since our DFT code can't add it with our PAW files that hold 4f electrons in the core."], "values": {"filled_shells": {"Sm 5d": {"electrons_per_atom": 2.2, "centre_eV": -2.42, "lower_mark_eV": -6.9, "upper_mark_eV": -0.8}, "Cu 3d": {"electrons_per_atom": 9.7, "centre_eV": -3.28, "lower_mark_eV": -3.7, "upper_mark_eV": -2.6}, "Pb 6s": {"electrons_per_atom": 1.5, "centre_eV": -9.34, "lower_mark_eV": -9.9, "upper_mark_eV": -6.4}, "Pb 6p": {"electrons_per_atom": 3.2, "centre_eV": -2.51, "lower_mark_eV": -4.6, "upper_mark_eV": -1.1}}, "states_at_the_fermi_level_per_eV_per_atom": 0.13, "mean_states_per_eV_per_atom_in_ranges_from_the_fermi_level": {"−1.5 to 0 eV": 0.51, "−0.3 to 0 eV": 0.061, "0 to 0.3 eV": 0.28, "0 to 1.5 eV": 0.48}, "shares_at_the_fermi_level_percent": {"Sm 5d": 64, "Pb 6p": 19, "Cu 3d": 9, "Pb 6s": 1, "the rest": 7}, "states_at_the_fermi_level_per_eV_per_atom_of_its_element": {"Sm 5d": 0.24, "Cu 3d": 0.034, "Pb 6s": 0.002, "Pb 6p": 0.073}}, "structure": {"cell": {"a": 4.624, "c": 7.539}, "sites": [["Sm", "2a", 0, 0, 0], ["Cu", "2b", "1/3", "2/3", 0.1762], ["Pb", "2b", "1/3", "2/3", 0.7695]], "relaxed_in": "r²SCAN", "starting_structure": "a calculated one from the Materials Project"}, "ground_state": {"method": "r²SCAN", "program": "our DFT code", "energy_above_hull_meV_per_atom": 26, "magnetic_order_without_4f_moments": "none"}, "notes_on_the_results": {"notes": ["Within 1.5 eV of the Fermi level the density of states, per eV and atom and averaged over about 0.1 eV, is highest (1.37) at −1.30 eV. It stays above half of that from −1.58 to −1.02 eV, which reaches beyond those 1.5 eV. Within 1.5 eV of the Fermi level it is lowest (0.051) at −0.20 eV.", "The remaining notes are on the crystal's structure and ground state.", "The crystal lies 26 meV per atom above another structure of this formula, one from OQMD in space group F-43m."]}, "run_times": {"this_property": ["Our DFT code, r²SCAN single point with density of states (6 atoms, 405 k-points, 2,304-point k-mesh for the density of states): 53 s on 4 vCPUs (AMD EPYC)."]}}